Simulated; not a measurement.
{"formula": "Sr2Ag2Au", "space_group": "C2/m", "property": "Mössbauer parameters", "of": {"nucleus": "197Au"}, "method": {"name": "r²SCAN", "program": "dft", "known_error": "Those of linear gold(I) were 11 to 38% too small, and those of square-planar gold(III) up to 1.9 mm/s off, most of all where the measured one is near zero."}, "notes": ["Spin–orbit coupling is left out, which can move the gradients at and beside Au. In our tests it moved some heavy elements' by next to nothing, and Bi's in Bi₂Se₃ by over half.", "The line was fitted to shifts from −1.47 to +2.45 mm/s, so one outside that range may be further off."], "values": {"sites": {"Au": {"isomer_shift_mm_per_s": null, "quadrupole_splitting_mm_per_s": 1.7, "Vzz_1e21_V_per_m2": 15.7, "asymmetry": 0.37, "Vzz_axis": "at 84° to its shortest bond (to Ag)"}}}, "structure": {"cell": {"a": 11.362, "b": 4.627, "c": 11.79, "beta": 116.23}, "sites": [["Sr", "4i", 0.0258, 0, 0.3458], ["Sr", "4i", 0.1962, 0, 0.1207], ["Ag", "4i", 0.3622, 0, 0.4419], ["Ag", "4i", 0.4817, 0, 0.1105], ["Au", "4i", 0.2774, 0, 0.6677]], "relaxed_in": "r²SCAN", "starting_structure": "a calculated one from the Alexandria database"}, "ground_state": {"method": "r²SCAN", "program": "dft", "energy_above_hull_meV_per_atom": 39, "magnetic_order": "none"}, "notes_on_the_results": {"notes": ["The parameters are for atoms at rest. Velocities are for the γ ray of 77.3 keV. The splitting has the sign of eQVzz, for the ground level's tabulated quadrupole moment Q of +547 mb (Stone, IAEA, INDC(NDS)-0833, 2021).", "At Au the isomer shift comes out as +5.64 mm/s.", "By Löwdin's projections in the DFT code, Au's d orbitals hold 9.74 electrons, and dxy + dx²−y² − (dxz + dyz)/2 − dz² is 0.00, with z along the axis of Vzz. These counts move charge from anions to cations, so they compare only between sites with like neighbours, and to about 0.03 electron. A positive imbalance makes Vzz more positive, but uneven p orbitals, which aren't counted, often outweigh it.", "The isomer shift is against a source in Pt, from the density at the nucleus by a straight line that is fitted to the measured shifts of 12 sites. It misses those by nearly a fifth of their range, so the shift isn't given as a value."]}, "run_times": {"this_property": ["r²SCAN single point with electric field gradients (10 atoms, 1,701 k-points): 1.8 min on 16 vCPUs (Intel Xeon).", "r²SCAN single point with electric field gradients on a coarser k-mesh as a check (10 atoms, 800 k-points): 43 s on 16 vCPUs (Intel Xeon).", "r²SCAN single point (10 atoms, 384 k-points): 24 s on 16 vCPUs (AMD EPYC).", "Together these used 46 vCPU-minutes."]}}